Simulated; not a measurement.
{"formula": "Cs2LiGdCl6", "space_group": "Fm-3m", "property": "Mössbauer parameters", "of": {"nucleus": "155Gd"}, "method": {"name": "r²SCAN+rVV10", "program": "dft", "known_error": "In our tests its isomer shifts missed 17 measured ones by 0.02 mm/s on average, of a range of 0.7."}, "notes": ["The parameters are for atoms at rest. Velocities are for the γ ray of 86.5 keV.", "The isomer shift is against a source in SmPd₃, from the density at the nucleus by a straight line that is fitted to the measured shifts of 17 sites. Thirteen of those sites are in closely related silicides, and none is in an oxide.", "The remaining notes are on the crystal's structure and ground state.", "The gap of a halide in r²SCAN+rVV10 is typically 25 to 35% too narrow, by our tests.", "r²SCAN+rVV10 can choose the wrong magnetic order, or give one to a crystal that really has none."], "caution": "The crystal's structure or ground state is in some doubt; see the notes after the results.", "values": {"sites": {"Gd": {"isomer_shift_mm_per_s": 0.51, "quadrupole_coupling_mm_per_s": 0}}}, "structure": {"cell": {"a": 10.432}, "sites": [["Cs", "8c", 0.25, 0.25, 0.25], ["Li", "4a", 0, 0, 0], ["Gd", "4b", 0.5, 0.5, 0.5], ["Cl", "24e", 0.2458, 0, 0]], "relaxed_in": "r²SCAN+rVV10", "starting_structure": "a calculated one from the Materials Project"}, "ground_state": {"method": "r²SCAN+rVV10", "program": "dft", "energy_above_hull_meV_per_atom": 0, "magnetic_order": "ferromagnetic", "kind_of_order_is_decided_in_this_method": false}, "notes_on_the_results": {"notes": ["No hyperfine field is given, since in our tests at Eu and Gd its contact part was 3 to 8 times the whole measured field.", "The remaining notes are on the crystal's structure and ground state.", "The magnetic order is undecided, since the lowest states are too close to rank with confidence. The spins lie 7.4 Å or more apart and hardly couple, so they would be paramagnetic at all but the lowest temperatures."]}, "run_times": {"this_property": ["r²SCAN+rVV10 single point with electric field gradients (10 atoms, 128 k-points, spin-polarised): 32 s on 4 vCPUs (AMD EPYC)."]}}